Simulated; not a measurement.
{"formula": "Na6O(PO4)Cl", "space_group": "F-43m", "property": "effective masses", "method": {"name": "r²SCAN without spin–orbit coupling or phonons, as the bare bands' conductivity masses, averaged over each edge's carriers at 300 K", "program": "The DFT code and BoltzTraP2 26.3.1", "known_error": "We have no test on bands as narrow as its holes', whose masses depend strongly on the functional, and whose real carriers often hop as small polarons, while in our tests the electrons' masses of 12 semiconductors were 8% off HSE06's."}, "notes": ["The distance to the next band is the least at one k-point, among the states within 0.1 eV of the edge.", "Values are capped at 50 mₑ. A heavier mass is only rough, and the interpolation's noise can make it far too light.", "The remaining notes are on the crystal's structure and ground state.", "The gap in r²SCAN is typically 20 to 30% too narrow, by our tests."], "structure": {"cell": {"a": 9.339}, "sites": [["Na", "24f", 0.2361, 0, 0], ["P", "4c", 0.25, 0.25, 0.25], ["O", "4a", 0, 0, 0], ["O", "16e", 0.3459, 0.3459, 0.3459], ["Cl", "4d", 0.75, 0.75, 0.75]], "relaxed_in": "r²SCAN", "starting_structure": "a calculated one, made by putting other elements into a structure from the Materials Project or the Crystallography Open Database and relaxing it with the learned potential PET-OMat"}, "values": {"electron_mass_mₑ": 0.48, "electron_density_of_states_mass_mₑ": 0.47, "effective_density_of_conduction_states_at_300_K_per_cm3": 8.1e+18, "conduction_bottom_at": "Γ", "distance_to_the_next_conduction_band_eV": 2.94, "hole_mass_mₑ": "over 50", "hole_density_of_states_mass_mₑ": "over 50", "valence_top_at": "W", "distance_to_the_next_valence_band_eV": 0.0}, "ground_state": {"method": "r²SCAN", "program": "dft", "energy_above_hull_meV_per_atom": 28, "magnetic_order": "none"}, "notes_on_the_results": {"notes": ["Holes, whose edge lies at W: 84 mₑ in all directions. Their density-of-states mass, with all bands and valleys, is 55 mₑ. At the edge's own wavevector, the next band lies 0.05 eV lower. Among the states within 0.1 eV of the edge, that vertical distance falls to zero."]}, "run_times": {"this_property": ["r²SCAN single point with band energies, 3 runs (13 atoms, 4×4×4 k-mesh): from 9 s (bands at 24 k-points) to 22 s (bands at 68 k-points) on 4 vCPUs (Intel Xeon), summing to 45 s.", "r²SCAN single point with band energies, 2 runs (13 atoms, 4×4×4 k-mesh, bands at 320 k-points): 21 to 44 s each on 16 vCPUs (Intel Xeon).", "BoltzTraP2, band interpolation and Boltzmann transport (13 atoms, 4 bands, 72 irreducible k-points): 5 s on 4 vCPUs (AMD EPYC).", "Together these used 21 vCPU-minutes."]}}